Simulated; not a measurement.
{"formula": "YRh6Ga5", "space_group": "Cmmm", "property": "optical response and colour of a metal", "method": {"name": "r²SCAN", "program": "dft", "known_error": "In our tests on 21 metals, its reflectance near 633 nm missed the measured one by 4 percentage points in the median, but by 19 to 28 in copper, TiN and AuAl₂, and in an earlier test by 38 in VN."}, "notes": ["The spectrum is that of independent particles, without local fields or spin–orbit coupling. The free electrons' damping isn't calculated, but taken as 0.1 eV. The transitions between bands are smeared by 0.1 eV, and their lifetimes, which would smooth peaks and dips, are left out.", "A reflectance is a flat surface's at normal incidence, and the colour is that of its mirror reflection in daylight. They and ε are means over polarisations. The film is free-standing and has that mean ε, and the sunlight is AM1.5G. The sphere is far smaller than the wavelength, and a value for a range is a mean over photon energy.", "The lowest plasmon is taken as the first energy at which ε₁ rises through zero with an ε₂ under 2, or under 5 if that zero is sharp. The strongest peak of energy loss can lie far higher. Over 8 eV ε₁ often grazes zero, so the plasmon can be many eV wide, and another zero could have counted. Its energy hasn't been tested against measurement."], "structure": {"cell": {"a": 4.285, "b": 12.877, "c": 6.305}, "sites": [["Y", "2a", 0, 0, 0], ["Rh", "4l", 0, 0.5, 0.2732], ["Rh", "8n", 0, 0.1732, 0.2603], ["Ga", "2d", 0, 0, 0.5], ["Ga", "4i", 0, 0.3313, 0], ["Ga", "4j", 0, 0.3347, 0.5]], "relaxed_in": "r²SCAN", "starting_structure": "a calculated one from the Alexandria database"}, "values": {"unscreened_plasma_energy_of_free_electrons_eV": 3.71, "least_unscreened_plasma_energy_over_polarisations_eV": 3.47, "polarisation_of_plasmon_and_onset": "along a", "lowest_plasmon_eV": 18.19, "interband_onset_eV": null, "reflectance_percent": {"450 nm": 48, "550 nm": 47, "633 nm": 46, "650 nm": 47}, "permittivity_at_633_nm": {"ε1": 5.6, "ε2": 17}, "interband_ε2": {"0.5 eV": 27, "0.75 eV": 23, "1 eV": 28, "1.25 eV": 24, "1.5 eV": 19, "2 eV": 16, "3 eV": 15, "5 eV": 8.9}, "colour_CIELAB": {"L*": 74, "a*": -1, "b*": -1, "C*": 1}, "sunlight_absorbed_by_an_opaque_piece_percent": 49, "daylight_through_a_10_nm_film_percent": 26, "width_of_hyperbolic_range_eV": 0.0, "absorption_of_a_small_sphere_in_water_um2_per_um3": {"400 to 700 nm": 13, "700 to 1350 nm": 5.7}, "mean_interband_ε2_from_800_to_2500_nm": 24}, "ground_state": {"method": "r²SCAN", "program": "dft", "energy_above_hull_meV_per_atom": 26, "magnetic_order": "none"}, "notes_on_the_results": {"notes": ["The free electrons' plasma energy is 3.71 eV (3.9 along a, 3.5 along b and 3.8 along c). The plasmon is given for light polarised along a, where the crystal conducts best. That polarisation's ε₁ first rises through zero at 0.75 eV, but with an ε₂ of 23 that is too damped to count as a plasmon. The lowest zero that is sharp, or has little loss, is the plasmon at 18.19 eV.", "Up to 8 eV, the mean ε₂ of the transitions between bands has a local peak of 28 at 1.0 eV. For light polarised along a, the ε₂ of the transitions between bands is already over 1 at 0.3 eV, the lowest energy that is looked at, so no onset is given. A clear window, in which it stays under 1 just above the plasmon, is looked for only where the plasmon lies under 5 eV.", "At 633 nm, depending on the polarisation, it reflects 43% along a, 49% along b and 47% along c, a contrast of 6 points.", "The absorption of a small sphere of it in water has no strong, clear peak between 0.5 and 5 eV, but rises to 48 μm² per μm³ by 5 eV. The sphere's plasmon needs ε₁ near −3.5 and a small ε₂.", "From 6.58 eV to 7.46 eV, ε₁ is negative for one polarisation and positive for another, and that is the widest of several such stretches. But to count as hyperbolic it has to be larger in size than ε₂ in both, and no such range is 0.05 eV wide. Within that stretch it comes nearest at 7.24 eV, where ε is 0.70 + 7.9i along a, −1.1 + 8.6i along b and −0.90 + 7.7i along c."]}, "run_times": {"this_property": ["r²SCAN single point with independent-particle optics (12 atoms, 360 k-points, 180-point k-mesh for the optics, 180 bands, k·p interpolation between the k-points): 3.8 min on 4 vCPUs (AMD EPYC)."]}}